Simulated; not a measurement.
{"material": "CuPd(110) on LiYF₄(101) (scheelite structure)", "family": "metal films on oxides and halides", "design": {"metal": "CuPd(110)", "substrate": "LiYF4(101)"}, "interface": "CuPd(110) on LiYF₄(101) (scheelite structure)", "metal_structure": "caesium chloride", "model": "A clean film on a clean face, at 0 K. It is strained to a common cell with at least six of its atoms to a layer, and never to a smaller one or a multiple of that, even where the two lattices match, so it usually meets the face at many different sites. The work of adhesion is the work to part them, or twice the metal's surface energy if that is less. The contact angle follows from it by the Young–Dupré equation.", "method": "r²SCAN+rVV10 with PAW at 450 eV, in the DFT code. The learned potential PET-MAD searched for the face's reconstruction and the film's placing, and DFT relaxed the lowest that it found, with the ceramic's lower half held and the film's outer layers rigid. There is no dipole correction. Each material's crystal and surface energy, and an insulator's band edges, were calculated once beforehand, and aren't among this design's timed runs.", "check_against_measurements": {"summary": "The work of adhesion was compared with published wetting, mostly read at second hand (Harding 1970, Ogino 1973, Li 1992, Gladkikh 2015, and others). Nearly all is of liquid drops, whose works were divided by 0.78, the median ratio of the liquids' measured tensions to the calculated surface energies. On 46 pairs, changes were 0.73 J/m² off, against 0.84 for predicting none, but changes of substrate alone were no better than predicting none, and Fe, Co and Ni on silica came out about 1 J/m² too low. So the least change is supported only for a change of metal. A single contact angle, fitted to all pairs, does better, at 0.60. Pairs that reacted in the laboratory were left out, though some are allowed here, such as Ti on MgO. The angle was not scored, and the height and the barrier are unchecked. Three pairs that were found later, on Y₂O₃ and BaTiO₃, were missed by 0.4 to 0.6 J/m², and leave those figures nearly as they are. Only 16 of the listed crystals were compared, so the rest are unchecked, as are films of Sb, Bi and compounds.", "properties": {"work of adhesion": {"bar": "missed, with an error in a change of 0.73 J/m² where at most 0.45 was allowed, and 73% of signs right where 80% were needed", "least_change_taken_as_resolved": "0.8 J/m²"}}, "failed": {"a work of adhesion's change between two substrates": "an error in a change of 0.68 J/m², against a bar of 0.45 and 0.60 for predicting no change"}}, "warnings": ["The film is perfectly ordered, and none of its elements is let gather at a face. Its contact angle is only formal."], "work_of_adhesion_J_per_m2": 0.51, "work_to_part_J_per_m2": 0.51, "work_to_part_before_sides_relax_J_per_m2": 0.59, "work_to_part_by_PET_MAD_J_per_m2": 0.31, "contact_angle_degrees": 137, "metal_surface_energy_J_per_m2": 1.95, "ceramic_surface_energy_mean_of_both_faces_J_per_m2": 0.81, "first_layer_above_highest_ceramic_atom_angstrom": 2.03, "first_layer_to_nearest_ceramic_atom": {"Cu–F": {"least_angstrom": 2.05, "mean_angstrom": 2.87}, "Cu–Li": {"least_angstrom": 2.78, "mean_angstrom": 3.28}, "Cu–Y": {"least_angstrom": 3.8, "mean_angstrom": 4.08}, "Pd–F": {"least_angstrom": 2.57, "mean_angstrom": 2.92}, "Pd–Li": {"least_angstrom": 2.65, "mean_angstrom": 3.39}, "Pd–Y": {"least_angstrom": 3.5, "mean_angstrom": 4.19}}, "in_the_top_angstrom_of_a_cell_of_the_bare_face": "2 F and 1 Li", "area_angstrom2": 91.4, "film_principal_strains": [0.0604, -0.0107], "angle_as_laid_between_film_shortest_in_plane_bond_and_face_shortest_repeat_degrees": 0.0, "k_mesh": [5, 2, 1], "electron_barrier_with_HSE06_edges_eV": 4.46, "ceramic_HSE06_gap_on_its_mesh_eV": 10.41, "barrier_range_over_the_middle_atoms_eV": 0.45, "barrier_definition": "The bulk's HSE06 conduction edge, lined up on the electrostatic potential at the slab's middle atoms, less the slab's r²SCAN+rVV10 Fermi level. The range is the span of those atoms' line-ups. That span is between single sites of a thin, relaxed slab, and isn't the mean's error. In 173 test designs the innermost atoms alone moved the mean by at most about 0.25 eV.", "bulk_HSE06_and_r2SCAN_edges_seconds_on_16_CPUs": 134, "crystals": ["LiYF₄ is indexed in I41/a, with a = 5.135 Å, c = 10.692 Å, as DFT relaxed it. It started from the Crystallography Open Database's entry 2001129, which PET-MAD relaxed first.", "CuPd is indexed in Pm-3m, with a = 2.966 Å, as DFT relaxed it. It started from the Crystallography Open Database's entry 9008813, which PET-MAD relaxed first."], "structure_relaxed_by_PET_MAD": {"cell_angstrom": [[2.04, 4.712, 0.0], [-15.307, 9.424, 0.0], [0.0, 0.0, 27.946]], "elements": ["F", "F", "F", "Li", "Li", "Li", "F", "F", "F", "F", "F", "F", "F", "F", "F", "Y", "Y", "Y", "Y", "Y", "Y", "F", "F", "F", "F", "F", "F", "F", "F", "F", "Li", "Li", "Li", "F", "F", "F", "F", "F", "F", "Li", "Li", "Li", "F", "F", "F", "F", "F", "F", "F", "F", "F", "Y", "Y", "Y", "Y", "Y", "Y", "F", "F", "F", "F", "F", "F", "F", "F", "F", "Li", "Li", "Li", "F", "F", "F", "Pd", "Pd", "Pd", "Pd", "Pd", "Pd", "Pd", "Cu", "Cu", "Cu", "Cu", "Cu", "Cu", "Cu", "Pd", "Pd", "Pd", "Pd", "Pd", "Pd", "Pd", "Cu", "Cu", "Cu", "Cu", "Cu", "Cu", "Cu", "Pd", "Pd", "Pd", "Pd", "Pd", "Pd", "Pd", "Cu", "Cu", "Cu", "Cu", "Cu", "Cu", "Cu", "Pd", "Pd", "Pd", "Pd", "Pd", "Pd", "Pd", "Cu", "Cu", "Cu", "Cu", "Cu", "Cu", "Cu"], "positions_angstrom": [[1.098, 3.417, 5.5], [-5.364, 3.417, 5.5], [-9.787, 8.129, 5.5], [-3.86, 4.173, 6.134], [-8.283, 8.885, 6.134], [-12.706, 13.597, 6.134], [-0.86, 5.033, 6.428], [-7.322, 5.033, 6.428], [-11.745, 9.745, 6.428], [-2.581, 2.977, 6.702], [-7.004, 7.689, 6.702], [-11.426, 12.4, 6.702], [-3.488, 5.803, 6.956], [-7.91, 10.515, 6.956], [-14.373, 10.515, 6.956], [-0.335, 3.004, 7.017], [-4.758, 7.716, 7.017], [-11.22, 7.716, 7.017], [-1.54, 6.232, 8.127], [-8.002, 6.232, 8.127], [-12.425, 10.944, 8.127], [-4.878, 3.411, 8.118], [-9.301, 8.123, 8.118], [-13.724, 12.835, 8.118], [-1.309, 1.492, 8.408], [-5.731, 6.204, 8.408], [-10.154, 10.916, 8.408], [-1.004, 4.167, 8.845], [-5.426, 8.879, 8.845], [-11.889, 8.879, 8.845], [1.697, 4.86, 9.305], [-4.766, 4.86, 9.305], [-9.188, 9.572, 9.305], [-3.144, 5.722, 9.685], [-7.567, 10.433, 9.685], [-14.029, 10.433, 9.685], [-3.151, 2.562, 10.119], [-7.572, 7.288, 10.124], [-11.988, 11.961, 10.132], [-1.518, 3.387, 10.456], [-5.914, 8.084, 10.454], [-12.375, 8.065, 10.438], [1.215, 4.12, 10.976], [-5.256, 4.104, 10.981], [-9.715, 8.807, 10.952], [-0.568, 2.066, 11.395], [-4.998, 6.776, 11.434], [-9.407, 11.47, 11.409], [-1.366, 4.869, 11.636], [-7.814, 4.872, 11.607], [-12.324, 9.514, 11.693], [-2.706, 6.727, 11.652], [-9.157, 6.712, 11.647], [-13.609, 11.452, 11.646], [0.515, 5.28, 12.793], [-5.954, 5.236, 12.803], [-10.36, 9.949, 12.773], [-2.813, 2.426, 12.871], [-7.278, 7.064, 12.946], [-11.691, 11.798, 12.867], [-3.714, 5.296, 13.085], [-8.121, 9.972, 13.08], [-14.593, 10.0, 13.08], [1.0, 3.241, 13.411], [-3.323, 7.93, 13.439], [-9.827, 7.925, 13.392], [-2.648, 4.007, 13.771], [-7.144, 8.635, 13.866], [-13.337, 8.745, 13.475], [-1.075, 4.817, 14.263], [-7.523, 4.601, 14.239], [-11.87, 9.439, 14.273], [-2.366, 3.061, 16.329], [-14.405, 13.176, 16.218], [-6.287, 6.582, 16.259], [-3.253, 7.178, 16.219], [-10.351, 9.871, 16.268], [-9.488, 5.858, 16.268], [-13.556, 9.236, 16.312], [-4.328, 4.843, 16.306], [-1.23, 5.373, 16.228], [-8.38, 8.165, 16.353], [-5.279, 8.948, 16.226], [-12.39, 11.536, 16.312], [-11.504, 7.551, 16.286], [-15.595, 10.896, 16.285], [-2.739, 5.152, 18.291], [-1.799, 1.113, 18.304], [-6.797, 8.553, 18.295], [-5.88, 4.522, 18.304], [-10.93, 11.909, 18.333], [-9.956, 7.847, 18.32], [-14.0, 11.216, 18.306], [-3.862, 2.83, 18.322], [-0.706, 3.452, 18.252], [-7.889, 6.227, 18.26], [-4.764, 6.841, 18.278], [-11.951, 9.558, 18.282], [-8.898, 10.184, 18.311], [-13.009, 13.582, 18.311], [-2.269, 3.152, 20.349], [-14.516, 13.249, 20.349], [-6.351, 6.517, 20.349], [-3.29, 7.19, 20.349], [-10.434, 9.883, 20.349], [-9.412, 5.844, 20.349], [-13.494, 9.21, 20.349], [-4.31, 4.834, 20.349], [-1.249, 5.508, 20.349], [-8.392, 8.2, 20.349], [-5.331, 8.873, 20.349], [-12.474, 11.566, 20.349], [-11.453, 7.527, 20.349], [-15.535, 10.893, 20.349], [-2.78, 5.171, 22.446], [-1.759, 1.132, 22.446], [-6.862, 8.537, 22.446], [-5.841, 4.498, 22.446], [-10.944, 11.902, 22.446], [-9.923, 7.863, 22.446], [-14.005, 11.229, 22.446], [-3.8, 2.815, 22.446], [-0.739, 3.488, 22.446], [-7.882, 6.181, 22.446], [-4.821, 6.854, 22.446], [-11.964, 9.546, 22.446], [-8.903, 10.22, 22.446], [-12.985, 13.585, 22.446]]}, "structure_relaxed_by_DFT": {"cell_angstrom": [[2.04, 4.712, 0.0], [-15.307, 9.424, 0.0], [0.0, 0.0, 27.946]], "elements": ["F", "F", "F", "Li", "Li", "Li", "F", "F", "F", "F", "F", "F", "F", "F", "F", "Y", "Y", "Y", "Y", "Y", "Y", "F", "F", "F", "F", "F", "F", "F", "F", "F", "Li", "Li", "Li", "F", "F", "F", "F", "F", "F", "Li", "Li", "Li", "F", "F", "F", "F", "F", "F", "F", "F", "F", "Y", "Y", "Y", "Y", "Y", "Y", "F", "F", "F", "F", "F", "F", "F", "F", "F", "Li", "Li", "Li", "F", "F", "F", "Pd", "Pd", "Pd", "Pd", "Pd", "Pd", "Pd", "Cu", "Cu", "Cu", "Cu", "Cu", "Cu", "Cu", "Pd", "Pd", "Pd", "Pd", "Pd", "Pd", "Pd", "Cu", "Cu", "Cu", "Cu", "Cu", "Cu", "Cu", "Pd", "Pd", "Pd", "Pd", "Pd", "Pd", "Pd", "Cu", "Cu", "Cu", "Cu", "Cu", "Cu", "Cu", "Pd", "Pd", "Pd", "Pd", "Pd", "Pd", "Pd", "Cu", "Cu", "Cu", "Cu", "Cu", "Cu", "Cu"], "positions_angstrom": [[1.098, 3.417, 5.5], [-5.364, 3.417, 5.5], [-9.787, 8.129, 5.5], [-3.86, 4.173, 6.134], [-8.283, 8.885, 6.134], [-12.706, 13.597, 6.134], [-0.86, 5.033, 6.428], [-7.322, 5.033, 6.428], [-11.745, 9.745, 6.428], [-2.581, 2.977, 6.702], [-7.004, 7.689, 6.702], [-11.426, 12.4, 6.702], [-3.488, 5.803, 6.956], [-7.91, 10.515, 6.956], [-14.373, 10.515, 6.956], [-0.335, 3.004, 7.017], [-4.758, 7.716, 7.017], [-11.22, 7.716, 7.017], [-1.54, 6.232, 8.127], [-8.002, 6.232, 8.127], [-12.425, 10.944, 8.127], [-4.878, 3.411, 8.118], [-9.301, 8.123, 8.118], [-13.724, 12.835, 8.118], [-1.309, 1.492, 8.408], [-5.731, 6.204, 8.408], [-10.154, 10.916, 8.408], [-1.004, 4.167, 8.845], [-5.426, 8.879, 8.845], [-11.889, 8.879, 8.845], [1.697, 4.86, 9.305], [-4.766, 4.86, 9.305], [-9.188, 9.572, 9.305], [-3.144, 5.722, 9.685], [-7.567, 10.433, 9.685], [-14.029, 10.433, 9.685], [-3.159, 2.588, 10.083], [-7.574, 7.297, 10.101], [-11.989, 11.965, 10.111], [-1.521, 3.394, 10.47], [-5.915, 8.091, 10.467], [-12.381, 8.078, 10.458], [1.227, 4.113, 10.964], [-5.259, 4.105, 10.966], [-9.717, 8.802, 10.935], [-0.564, 2.064, 11.372], [-4.992, 6.784, 11.427], [-9.408, 11.473, 11.398], [-1.321, 4.916, 11.56], [-7.785, 4.9, 11.562], [-12.302, 9.542, 11.66], [-2.691, 6.736, 11.652], [-9.153, 6.718, 11.648], [-13.605, 11.454, 11.651], [0.507, 5.29, 12.778], [-5.949, 5.242, 12.796], [-10.361, 9.954, 12.765], [-2.795, 2.466, 12.819], [-7.272, 7.079, 12.913], [-11.69, 11.815, 12.847], [-3.701, 5.282, 13.03], [-8.107, 9.943, 13.018], [-14.595, 9.994, 13.048], [0.98, 3.246, 13.389], [-3.301, 7.937, 13.419], [-9.832, 7.921, 13.37], [-2.744, 3.986, 13.884], [-7.172, 8.625, 13.902], [-13.397, 8.73, 13.594], [-1.129, 4.863, 14.193], [-7.532, 4.582, 14.185], [-11.868, 9.448, 14.242], [-2.384, 3.041, 16.338], [-14.385, 13.195, 16.227], [-6.255, 6.593, 16.263], [-3.261, 7.176, 16.227], [-10.334, 9.873, 16.264], [-9.52, 5.845, 16.269], [-13.582, 9.218, 16.325], [-4.319, 4.835, 16.322], [-1.228, 5.343, 16.194], [-8.376, 8.136, 16.366], [-5.29, 8.982, 16.2], [-12.393, 11.507, 16.3], [-11.512, 7.57, 16.277], [-15.584, 10.919, 16.307], [-2.717, 5.16, 18.275], [-1.819, 1.098, 18.288], [-6.782, 8.558, 18.281], [-5.901, 4.508, 18.287], [-10.933, 11.905, 18.316], [-9.967, 7.837, 18.308], [-13.989, 11.224, 18.297], [-3.869, 2.854, 18.325], [-0.708, 3.431, 18.239], [-7.89, 6.238, 18.241], [-4.763, 6.814, 18.287], [-11.95, 9.553, 18.267], [-8.902, 10.169, 18.314], [-13.012, 13.595, 18.321], [-2.271, 3.149, 20.328], [-14.517, 13.246, 20.328], [-6.353, 6.515, 20.328], [-3.292, 7.188, 20.328], [-10.435, 9.88, 20.328], [-9.414, 5.842, 20.328], [-13.496, 9.207, 20.328], [-4.312, 4.832, 20.328], [-1.251, 5.505, 20.328], [-8.394, 8.197, 20.328], [-5.333, 8.871, 20.328], [-12.476, 11.563, 20.328], [-11.455, 7.524, 20.328], [-15.537, 10.89, 20.328], [-2.782, 5.168, 22.425], [-1.76, 1.13, 22.425], [-6.864, 8.534, 22.425], [-5.843, 4.495, 22.425], [-10.946, 11.9, 22.425], [-9.925, 7.861, 22.425], [-14.007, 11.226, 22.425], [-3.801, 2.812, 22.425], [-0.74, 3.486, 22.425], [-7.884, 6.178, 22.425], [-4.823, 6.851, 22.425], [-11.966, 9.544, 22.425], [-8.905, 10.217, 22.425], [-12.987, 13.582, 22.425]]}, "run_times": ["search of a film's placings with PET-MAD (128 atoms): 94 s on 16 vCPUs (AMD EPYC).", "r²SCAN+rVV10 relaxation of a slab, 5 runs (56 to 128 atoms): 52 to 292 s each on 16 vCPUs (AMD EPYC).", "r²SCAN+rVV10 levels of a slab (128 atoms): 128 s on 16 vCPUs (AMD EPYC)."]}